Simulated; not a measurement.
{"formula": "Zn8Se7S", "space_group": "F-43m", "property": "Raman spectrum", "method": {"name": "harmonic modes at Γ, from force constants, Born charges and Raman tensors by perturbation theory in r²SCAN, with Placzek's formula for a powder's areas at 532 nm and 300 K, off resonance", "program": "The DFT code, with our own scripts for the modes, their symmetries and their areas", "known_error": "In our tests on 40 insulators, half of 110 measured Raman lines were met within 1.4%, and nine in ten within 7%; the line of largest area was the one that is measured strongest in 8 of 10 crystals (whose spectra we took from memory), and no efficiency was set against a measured one."}, "notes": ["Strongest means of largest area. Widths aren't calculated, and a narrow line may stand taller.", "Only a few kinds of bond are examined in naming a mode's motion, so it may also stretch others.", "The remaining notes are on the crystal's structure and ground state.", "The gap in r²SCAN is typically 20 to 30% too narrow, by our tests."], "caution": "Some of these results are doubtful; see the notes after them.", "structure": {"cell": {"a": 11.264}, "sites": [["Zn", "16e", 0.1252, 0.1252, 0.1252], ["Zn", "16e", 0.6216, 0.6216, 0.6216], ["Se", "4a", 0, 0, 0], ["Se", "24g", 0.5006, 0.25, 0.25], ["S", "4b", 0.5, 0.5, 0.5]], "relaxed_in": "r²SCAN", "starting_structure": "an ordered model of a disordered alloy, made by putting other elements into a structure from the Materials Project or the Crystallography Open Database and relaxing it with the learned potential PET-OMat"}, "values": {"lines_allowed_by_symmetry": 14, "strongest_line_cm-1": 172, "strongest_line_percent_of_area": 28, "strongest_line_efficiency_1e-9_per_cm_per_sr": 15, "total_efficiency_1e-9_per_cm_per_sr": 51, "lines": [{"frequency_cm-1": 56, "symmetry": "E", "area_percent_of_strongest": 13, "kinetic_energy_and_motion": "Zn 52%, Se 48%"}, {"frequency_cm-1": 58, "symmetry": "T2", "area_percent_of_strongest": "<1", "kinetic_energy_and_motion": "Zn 57%, Se 38%"}, {"frequency_cm-1": 76, "symmetry": "T2", "area_percent_of_strongest": "<1", "kinetic_energy_and_motion": "Zn 70%, Se 25%"}, {"frequency_cm-1": 172, "symmetry": "A1", "area_percent_of_strongest": 100, "kinetic_energy_and_motion": "Zn 63%, Se 37%"}, {"frequency_cm-1": 177, "symmetry": "T2", "area_percent_of_strongest": "<1", "kinetic_energy_and_motion": "Zn 71%, Se 29%"}, {"frequency_cm-1": 200, "symmetry": "A1", "area_percent_of_strongest": 80, "kinetic_energy_and_motion": "Zn 99%"}, {"frequency_cm-1": 200, "symmetry": "E", "area_percent_of_strongest": 4, "kinetic_energy_and_motion": "Zn 92%; stretches Zn–Se"}, {"frequency_cm-1": 200, "symmetry": "T2", "area_percent_of_strongest": 4, "kinetic_energy_and_motion": "Se 88%"}, {"frequency_cm-1": 205, "symmetry": "T2", "area_percent_of_strongest": 59, "kinetic_energy_and_motion": "Se 54%, Zn 46%; stretches Zn–Se"}, {"frequency_cm-1": 210, "symmetry": "E", "area_percent_of_strongest": "<1", "kinetic_energy_and_motion": "Zn 57%, Se 43%; stretches Zn–Se"}, {"frequency_cm-1": 211, "symmetry": "T2", "area_percent_of_strongest": 5, "kinetic_energy_and_motion": "Se 54%, Zn 46%; stretches Zn–Se"}, {"frequency_cm-1": 216, "symmetry": "A1", "area_percent_of_strongest": 7, "kinetic_energy_and_motion": "Se 62%, Zn 38%; stretches Zn–Se"}, {"frequency_cm-1": 218, "symmetry": "T2", "area_percent_of_strongest": 2, "kinetic_energy_and_motion": "Se 60%, Zn 39%; stretches Zn–Se"}, {"frequency_cm-1": 278, "symmetry": "T2", "area_percent_of_strongest": 78, "kinetic_energy_and_motion": "S 86%; stretches Zn–S"}], "optical_modes_by_where_symmetry_allows_them": {"Raman": "3A1 + 3E", "Raman and infrared": "8T2", "neither Raman nor infrared": "4T1"}, "mean_electronic_permittivity": 6.28}, "ground_state": {"method": "r²SCAN", "program": "dft", "energy_above_hull_meV_per_atom": 5, "magnetic_order": "none"}, "notes_on_the_results": {"notes": ["The line at 200 cm⁻¹ is 80% as strong as the strongest, so the calculation's error could make them change places.", "In the vibration at 172 cm⁻¹, with the largest move of an atom taken as 0.1 Å, the first-order changes of length include +0.10 Å for Zn–S (2.37 Å long) and −0.09 to +0.01 Å for Zn–Se (2.44 to 2.46 Å long).", "With a least direct gap of only 1.91 eV in r²SCAN, the Raman strengths are rough, and in our test a gap of 1.2 eV gave ZnO the wrong strongest line. They grow fast as a gap narrows, so any error in the gap shows in them, and a laser of 2.33 eV that is near the real gap, or above it, gives other strengths, by resonance.", "Polar modes are given at their transverse frequencies, with only the Raman area that is scattered within about 15 cm⁻¹ of those. Their longitudinal and oblique waves scatter at other frequencies, up to 290 cm⁻¹, and are left out of the lines, the total and the shares.", "A separate calculation of its harmonic spectrum, by frozen waves, found no imaginary mode at its own wavevectors."]}, "run_times": {"this_property": ["r²SCAN DFPT Γ-point phonons, permittivity and Born charges with their ground state (16 atoms, 4×4×4 k-mesh, further k-points of its own for the field's response): 63 s on 16 vCPUs (AMD EPYC).", "r²SCAN DFPT Raman tensors and χ⁽²⁾ with their ground state (16 atoms, 3×3×3 k-mesh, 6×6×6 k-mesh for the density and further k-points of its own for the field's response): 7.3 min on 16 vCPUs (AMD EPYC).", "Together these used 2.2 vCPU-hours."]}}